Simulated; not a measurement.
{"formula": "PdCrO2", "space_group": "R-3m", "property": "the elastic constants, and the bulk, shear and Young's moduli", "method": {"name": "small strains, starting from the crystal as relaxed in SCAN", "program": "VASP 6.6.1", "run_in": "SCAN", "as_run": ["VASP strained the relaxed crystal, in SCAN."], "by_quantity": ["bulk modulus: SCAN, Hill's mean"], "in_general": "The cell is strained slightly along each independent direction, its atoms are relaxed, and the elastic constants are read from the stresses, in the ground state's own method and magnetic order. The moduli are Hill's means for a dense polycrystal at 0 K. They say how a perfect crystal gives at first, and nothing of when it yields or breaks. Our DFT code, VASP or ABINIT gives the forces and stresses, and our own scripts fit the constants to them. Outside our DFT code they also relax the atoms, and they correct VASP's stress for its cutoff.", "caveats": ["The ground state's runs didn't search the filling of the open d or f shell, so a state of lower energy, perhaps with a gap, may have been missed."]}, "notes": ["VASP strained the relaxed crystal, in SCAN."], "values": {"bulk_modulus_in_GPa": 195, "shear_modulus_in_GPa": 77, "Young's_modulus_in_GPa": 204}, "structure": {"cell": {"a": 2.915, "c": 18.118}, "sites": [["Pd", "3a", 0, 0, 0], ["Cr", "3b", 0, 0, 0.5], ["O", "6c", 0, 0, 0.1106]], "relaxed_in": "SCAN", "starting_structure": "a calculated one from the Materials Project"}, "notes_on_the_results": {"notes": ["Elastic constants in GPa (atoms relaxed under strains of about 2%, x along a and y in the plane of a and b, averaged over magnetic domains): C₁₁ = 266, C₁₂ = 108, C₁₃ = 141, C₃₃ = 563, C₄₄ = 52.3, C₁₄ = −6.2.", "A polycrystal, by Hill's mean: bulk modulus 195 GPa, shear modulus 76.9 GPa, Young's modulus 204 GPa, Poisson's ratio 0.33."]}, "run_times": {"this_calculation": ["The learned potential PET-OMat, finite-difference Hessian to precondition DFT's relaxation, 9 runs (16 atoms): 17 to 20 s each on 4 vCPUs (AMD EPYC), summing to 2.8 min.", "VASP, SCAN relaxation in a fixed cell for the elastic constants, 9 runs (16 atoms, 891 k-points, spin-polarised): from 68 min (3 steps) to 6.7 h (5 steps) on 32 vCPUs, summing to 26 h.", "Together these used 843 vCPU-hours."]}}